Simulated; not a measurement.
{"fragment": "NO", "formula": "NO", "face": "Ni(111)", "about": "Part of a network of reactions for the thermal atomic layer deposition of Ni on itself. The slab was cut from the crystal at rev-vdW-DF2's lattice (a = 3.497 Å), and is 6.1 Å thick, with its lowest 50% of atoms held. It's a magnet in rev-vdW-DF2, with up to 0.7 μB on an atom, and the learned potentials that proposed its structures take no spin. In rev-vdW-DF2's tests of this slab with Cl, CO and an adatom, a finer k-mesh than the energies' moved an energy of adsorption by up to 0.01 eV (0.8%), a wider cell (where the site was the same) by 0.007 eV (0.4%), and more held layers by 0.01 eV (0.6%), where the percentages are of those energies' mean size. r²SCAN+rVV10 makes the clean slab a stronger magnet than rev-vdW-DF2 does (0.81 μB an atom against 0.65), and can stand apart on it: counted from CH₄ and H₂, it puts a C atom 0.48 eV higher, against at most 0.13 on the pure metals without spin.", "method": "Plane-wave PAW DFT. rev-vdW-DF2 made the structures and vibrations, from starts that learned potentials proposed, and r²SCAN+rVV10, optB88-vdW and RPBE are single points on those structures. optB88-vdW is close kin to rev-vdW-DF2, so their agreement shows little, and RPBE has no dispersion, so it binds large fragments too weakly. A star marks what is adsorbed. Each fragment is alone in its cell on a clean face, where a film that grows is crowded and rough. Energies are electronic, with no zero-point energy unless they say so. The slab is Ni64, with its lowest 32 atoms held, in a cell of 0.85 nm² by 22.5 Å, with a dipole correction. Its k-mesh is 2×2 shifted for structures and 3×3 shifted for energies, which are extrapolated from a Gaussian smearing of 0.2 eV. Each energy had a search for lower electronic states. rev-vdW-DF2's also tested for a magnet, and the other methods have spin only where it found one. Free molecules and solids were relaxed in rev-vdW-DF2 too, in cells and meshes of their own, and each method has one cutoff for them and the slab. Atoms count as bonded within 1.22 times the sum of their covalent radii plus 0.1 Å, and hollows of different stacking aren't told apart. Wavenumbers are with the slab held still, so by the reduced mass the stretch of a bond to one of its atoms is too low, by up to about half where that atom is much the lighter.", "search": "The learned potential PET-MAD relaxed 40 starts, which were made by docking it at random sites. It then tried 16 changes to the lowest. Another learned potential relaxed 48 more starts. DFT relaxed 2 of the proposed structures.", "known_errors": ["Against 9 binding energies of H, O and small molecules on Ru, Rh and Ir, derived from measurements, the mean absolute error was 0.33 eV (29% of the mean size) in rev-vdW-DF2, 0.49 (43%) in r²SCAN+rVV10, 0.33 (29%) in optB88-vdW and 0.29 (25%) in RPBE. In rev-vdW-DF2, all of them were too strong. RPBE's error is mostly that of NH₃ and two alkanes, which it binds too weakly or not at all. In rev-vdW-DF2, 7 differences between them of over 0.2 eV (0.61 on average) were 25% off, and 100% had the right sign. So rev-vdW-DF2 missed our pass mark (0.2 eV and 25%, with differences under 50% off and 85% right in sign). Trends between faces are barely tested. No measured case had a halogen, a precursor or a large ligand, or was on Mo or a compound.", "A random 75 early fragments were searched again, about three times as hard and from another seed. In rev-vdW-DF2 that found a state over 0.1 eV lower (3% of a mean formation energy) in 6 of them, by at most 0.8 eV. The larger ones among them had had about 50 to 65 starts on PET-MAD, where later ones have 112."], "adsorption_energy_eV": {"reaction": "NO(g) → NO*", "unpaired_electrons_in_the_gas": 1, "rev-vdW-DF2": -2.66, "r²SCAN+rVV10": -2.56, "optB88-vdW": -2.6, "RPBE": -1.96, "range": "0.70 eV, 29% of their mean size (0.10 eV without RPBE)", "signs": "agree"}, "formation_energy_eV": {"reaction": "NH3(g) + H2O(g) → NO* + 2.5 H2(g)", "rev-vdW-DF2": 1.56, "r²SCAN+rVV10": 1.9, "optB88-vdW": 1.5, "RPBE": 2.13, "range": "0.63 eV, 36% of their mean size (0.40 eV without RPBE)", "signs": "agree"}, "desorption": {"about": "Whole, by detailed balance with an ideal gas, assuming that every collision sticks with no barrier, on 15 sites a nm². It may react sooner. The adsorbate's atoms vibrate harmonically on a rigid slab, with imaginary modes and those under 50 cm⁻¹ raised to that, which understates the entropy of what is loosely bound.", "°C": [200, 300, 400], "rev-vdW-DF2_zero_point_change_on_adsorbing_eV": 0.07, "free_energy_of_adsorption_at_10_Pa_eV": {"rev-vdW-DF2": [-1.41, -1.16, -0.91], "r²SCAN+rVV10": [-1.32, -1.07, -0.82], "optB88-vdW": [-1.35, -1.1, -0.85], "RPBE": [-0.72, -0.47, -0.22]}, "log10_rate_constant_per_s": {"rev-vdW-DF2": [-10.9, -6.1, -2.7], "r²SCAN+rVV10": [-9.8, -5.2, -2.0], "optB88-vdW": [-10.2, -5.6, -2.3], "RPBE": [-3.5, 0.0, 2.5], "range": [7.4, 6.1, 5.2], "range_without_RPBE": [1.1, 0.9, 0.7]}}, "in_rev-vdW-DF2": {"bonded": "N to 3 Ni", "bonds_to_the_slab_Å": {"N1–Ni(s)": [1.86, 1.86, 1.86]}, "own_bonds_Å": {"N1–O2": 1.21}, "bader_charge_e": -0.53, "bader_charges_e": {"N1": -0.16, "O2": -0.37}, "work_function_eV": {"clean": 5.33, "with_it": 5.55}, "d_band_centre_of_the_bonded_atoms_when_clean_eV": -1.46, "moment_of_the_cell_μB": {"clean": 41.45, "with_it": 39.82}, "largest_move_of_a_slab_atom_Å": 0.1, "wavenumbers_cm-1": "154 155 357 395 395 1482", "structure_Å": "N1 0.00 0.00 1.28; O2 0.00 0.00 2.49; Ni(s) -1.25 0.72 0.10; Ni(s) 0.00 -1.44 0.10; Ni(s) 1.25 0.72 0.10"}, "run_times": ["a search for a fragment's poses with the learned potential PET-MAD (66 atoms): 194 s on 16 vCPUs (Intel Xeon).", "relaxations with a learned potential, and not DFT (66 atoms): 7 s on one shared H100.", "rev-vdW-DF2 relaxation of a slab, 3 runs (64 to 66 atoms): 78 to 171 s each on 16 vCPUs (AMD EPYC, Intel Xeon).", "rev-vdW-DF2 single point on a slab, with a search for lower electronic states, 3 runs (64 to 66 atoms): 145 to 256 s each on 16 vCPUs (AMD EPYC, Intel Xeon).", "r²SCAN+rVV10 single point on a slab, with a search for lower electronic states, 2 runs (64 to 66 atoms): 467 to 550 s each on 16 vCPUs (AMD EPYC, Intel Xeon).", "optB88-vdW single point on a slab, with a search for lower electronic states, 2 runs (64 to 66 atoms): 158 to 518 s each on 16 vCPUs (AMD EPYC, Intel Xeon).", "RPBE single point on a slab, with a search for lower electronic states, 2 runs (64 to 66 atoms): 196 to 316 s each on 16 vCPUs (AMD EPYC, Intel Xeon).", "rev-vdW-DF2 force constants of an adsorbate by finite differences in the DFT code (66 atoms): 325 s on 16 vCPUs (Intel Xeon)."]}